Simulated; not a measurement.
{"formula": "Na2Te4O9", "space_group": "P-1", "property": "elastic stiffness", "method": {"name": "r²SCAN, from the stresses under strains of about 1% with the atoms relaxed, at 0 K", "program": "dft", "known_error": "In our tests of r²SCAN on semiconductors and insulators without moments, the bulk modulus was typically 6% from the measured one (167 crystals), and the shear modulus 4%, mostly too high (57)."}, "notes": ["The constants are the independent ones, in Voigt's notation, with x along a and y in the plane of a and b.", "The first three moduli are a polycrystal's, as Hill's means of Reuss's and Voigt's bounds, and they give the sound speeds and the Debye temperature. The hydrostatic bulk modulus is a single crystal's, in the limit of zero pressure. The minimum conductivity is Cahill's estimate of what vibrations alone would carry in the same solid fully disordered, at high temperature, and isn't the crystal's.", "An elastically stable crystal can still have unstable vibrations.", "The values leave out spin–orbit coupling.", "The remaining notes are on the crystal's structure and ground state.", "The gap in r²SCAN is typically 20 to 30% too narrow, by our tests."], "caution": "Some of these results are doubtful; see the notes after them.", "values": {"bulk_modulus_GPa": 30.8, "shear_modulus_GPa": 17.6, "young_modulus_GPa": 44.3, "poisson_ratio": 0.26, "elastically_stable": true, "elastic_constants_GPa": {"C11": 113, "C12": 14.3, "C13": 18.1, "C22": 50.1, "C23": 15.0, "C33": 59.6, "C44": 13.2, "C55": 22.2, "C66": 11.8, "C14": -3.0, "C15": 5.5, "C16": -2.2, "C24": -1.8, "C25": 3.9, "C26": -6.4, "C34": -14.6, "C35": 9.8, "C36": -4.4, "C45": -6.3, "C46": 2.3, "C56": -2.7}, "density_g_per_cm3": 4.96, "hydrostatic_bulk_modulus_GPa": 26.2, "bulk_modulus_bounds_GPa": [26.2, 35.3], "shear_modulus_bounds_GPa": [14.1, 21.1], "universal_anisotropy_index": 2.9, "bulk_over_shear_modulus": 1.75, "young_moduli_along_x_y_z_GPa": [105, 42.4, 38.8], "linear_compressibilities_along_x_y_z_per_TPa": [5.01, 15.8, 17.4], "longitudinal_sound_speed_km_per_s": 3.31, "transverse_sound_speed_km_per_s": 1.88, "mean_sound_speed_km_per_s": 2.09, "debye_temperature_K": 249, "minimum_lattice_thermal_conductivity_W_per_m_K": 0.63}, "structure": {"cell": {"a": 6.901, "b": 7.389, "c": 10.528, "alpha": 109.88, "beta": 90.44, "gamma": 110.11}, "sites": [["Na", "2i", 0.0194, 0.3221, 0.3641], ["Na", "2i", 0.477, 0.7187, 0.4877], ["Te", "2i", 0.0133, 0.7864, 0.9912], ["Te", "2i", 0.0276, 0.8276, 0.3317], ["Te", "2i", 0.4572, 0.1326, 0.7841], ["Te", "2i", 0.4788, 0.2946, 0.1955], ["O", "2i", 0.0342, 0.3386, 0.8589], ["O", "2i", 0.0366, 0.3743, 0.5963], ["O", "2i", 0.0598, 0.996, 0.8845], ["O", "2i", 0.2815, 0.3588, 0.0927], ["O", "2i", 0.2846, 0.1861, 0.6665], ["O", "2i", 0.3322, 1.0007, 0.1135], ["O", "2i", 0.3387, 0.8311, 0.3343], ["O", "2i", 0.3388, 0.842, 0.7001], ["O", "2i", 0.3638, 0.3593, 0.3534]], "relaxed_in": "r²SCAN", "starting_structure": "a calculated one from the Materials Project"}, "ground_state": {"method": "r²SCAN", "program": "dft", "energy_above_hull_meV_per_atom": 0, "magnetic_order": "none"}, "notes_on_the_results": {"notes": ["The crystal is so anisotropic that its polycrystal's shear modulus, and what follows from that, is only a rough guide."]}, "run_times": {"this_property": ["r²SCAN relaxation in a fixed cell for the elastic constants, 13 runs (30 atoms, 48 k-points): from 31 s (4 steps) to 63 s (8 steps) on 16 vCPUs (AMD EPYC), summing to 11 min."]}}